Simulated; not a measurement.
{"formula": "MgWNi6", "space_group": "P4/mmm", "property": "relaxed structure and formation energy", "method": {"name": "r²SCAN", "program": "dft", "known_error": "On alloys and other crystals with few anions or none in our tests, it missed measured formation enthalpies by 0.05 eV per atom and volumes by 1.5% on average. Its competing phases and elements may have used any of our builds. Put on one zero, their energies agreed within 0.13 meV per atom in nine of ten, but about one magnetic run in fifty ended in another state."}, "notes": ["A learned potential took the relaxation's first steps, and DFT finished it. No distortion of lower symmetry was looked for, except any that an order of spins or orbitals brings, so the crystal may be unstable against one.", "The values with spin–orbit coupling rest on a further run, with no atom moved. All the others leave it out.", "The hull is built from a list of measured and predicted phases of these elements, in the same method. Most of those were relaxed by a learned potential and then loosely by DFT, which in a few left the potential's cell as it was.", "In our tests the cohesive energies of 22 transition metals missed by 0.4 eV per atom on average, and a compound carries its elements' errors in proportion.", "The states at the Fermi level are averaged over about 0.1 eV.", "A label such as Ni1 counts that element's sites, in the structure's order.", "The formation energy is relative to hcp Mg, bcc W and ferromagnetic fcc Ni.", "Our list of phases has no other structure of this formula, so none was compared."], "structure": {"cell": {"a": 3.604, "c": 7.153}, "sites": [["Mg", "1a", 0, 0, 0], ["W", "1b", 0, 0, 0.5], ["Ni", "1c", 0.5, 0.5, 0], ["Ni", "1d", 0.5, 0.5, 0.5], ["Ni", "4i", 0, 0.5, 0.2588]], "relaxed_in": "r²SCAN", "before_relaxation": {"source": "a guess, made by putting other elements into a structure that a learned potential had relaxed, and scaling its cell", "space_group": "P4/mmm", "cell": {"a": 3.598, "c": 7.219}, "sites": [["Mg", "1a", 0, 0, 0], ["W", "1b", 0, 0, 0.5], ["Ni", "1c", 0.5, 0.5, 0], ["Ni", "1d", 0.5, 0.5, 0.5], ["Ni", "4i", 0, 0.5, 0.264]]}}, "values": {"formation_energy_eV_per_atom": -0.095, "energy_above_hull_meV_per_atom": 6, "cohesive_energy_eV_per_atom": 4.79, "band_gap_eV": 0.0, "states_at_fermi_level_per_eV_per_atom": 0.17, "unenhanced_sommerfeld_coefficient_mJ_per_K2_per_mol_of_atoms": 0.4, "density_g_per_cm3": 10.01, "volume_Å3_per_atom": 11.62, "magnetic_order": "none", "formation_energy_with_spin_orbit_eV_per_atom": -0.092, "band_gap_with_spin_orbit_eV": 0.0, "states_at_fermi_level_with_spin_orbit_per_eV_per_atom": 0.2, "dimensions_of_bonding": 3, "is_polar": false, "nearest_neighbours_Å": {"Ni–Ni": 2.5, "W–Ni": 2.5, "Mg–Ni": 2.55}, "neighbours": {"Mg": "12 Ni (4 at 2.55 and 8 at 2.58 Å) [cuboctahedron]", "W": "12 Ni (8 at 2.50 and 4 at 2.55 Å) [cuboctahedron]", "Ni1": "4 Mg at 2.55 Å and 8 Ni at 2.58 Å [cuboctahedron]", "Ni2": "8 Ni at 2.50 Å and 4 W at 2.55 Å [cuboctahedron]", "Ni3": "2 W at 2.50 Å, 8 Ni (2 at 2.50, 4 at 2.55 and 2 at 2.58 Å) and 2 Mg at 2.58 Å [cuboctahedron]"}, "shortest_distances_of_other_pairs_Å": {"Mg–W": 3.58, "Mg–Mg": 3.6, "W–W": 3.6}, "lowest_mixture_of_other_formulas": [{"formula": "WNi4", "space_group": "I4/m", "share_of_atoms": 0.625, "formation_energy_eV_per_atom": -0.061, "structure_is_from": "the Materials Project"}, {"formula": "MgNi2", "space_group": "P6_3/mmc", "share_of_atoms": 0.375, "formation_energy_eV_per_atom": -0.167, "structure_is_from": "the Materials Project"}], "energy_above_that_mixture_meV_per_atom": 6}, "notes_on_the_results": {"notes": ["No lower state came from starting with parallel or opposed spins.", "Its electrons could fill whole bands, but these overlap the next by at least 1.33 eV."]}, "run_times": {"relaxation_and_ground_state": ["The learned potential PET-OMat, first guess at the structure, which DFT may not use (8 atoms): 7 s on 4 vCPUs (AMD EPYC).", "r²SCAN single point, 12 runs: from 4 s (8 atoms, 392 k-points, light settings) to 26 s (16 atoms, 192 k-points, spin-polarised, light settings) on 4 vCPUs, summing to 2.2 min.", "r²SCAN single point (16 atoms, 250 k-points, spin-polarised, light settings): 10 s on 16 vCPUs (AMD EPYC).", "r²SCAN relaxation (8 atoms, 384 k-points, 7 steps): 13 s on 4 vCPUs (AMD EPYC).", "r²SCAN single point with band energies (8 atoms, 486 k-points, bands at 234 k-points): 20 s on 4 vCPUs (Intel Xeon).", "r²SCAN single point with density of states (8 atoms, 216 k-points, 1,728-point k-mesh for the density of states): 15 s on 4 vCPUs (Intel Xeon).", "r²SCAN+SOC single point with density of states (8 atoms, 216 k-points, 1,728-point k-mesh for the density of states): 10 s on 16 vCPUs (AMD EPYC).", "Together these used 18 vCPU-minutes."]}}